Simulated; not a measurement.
{"formula": "Sn6TeSe5", "space_group": "C2/m", "property": "electric field gradients and quadrupole couplings", "method": {"name": "r²SCAN+rVV10", "program": "dft", "known_error": "These runs use's own PAW data, which differ from the ground state's."}, "notes": ["The gradients are for atoms at rest. Vzz is the tensor's principal value of largest size. A site's number counts its element's sites in the structure's order.", "Spin–orbit coupling is left out, which can move the gradients at and beside Sn and Te. In our tests it moved some heavy elements' by next to nothing, and Bi's in Bi₂Se₃ by over half.", "The remaining notes are on the crystal's structure and ground state.", "The ground state's two gaps alone don't show whether spin–orbit coupling has inverted the bands."], "caution": "Some of these results are doubtful; see the notes after them.", "structure": {"cell": {"a": 7.384, "b": 12.852, "c": 7.402, "beta": 109.66}, "sites": [["Sn", "4i", 0.2566, 0, 0.7407], ["Sn", "8j", 0.2433, 0.328, 0.7463], ["Te", "2a", 0, 0, 0], ["Se", "2d", 0, 0.5, 0.5], ["Se", "4g", 0, 0.3306, 0], ["Se", "4h", 0, 0.1602, 0.5]], "relaxed_in": "r²SCAN+rVV10", "starting_structure": "a calculated one from the Alexandria database"}, "values": {"sites": {"Sn1": {"Vzz_1e21_V_per_m2": -4.37, "asymmetry": 0.1}, "Sn2": {"Vzz_1e21_V_per_m2": -3.62, "asymmetry": 0.4}, "Te": {"Vzz_1e21_V_per_m2": -1.94, "asymmetry": 0.92}, "Se1": {"Vzz_1e21_V_per_m2": -3.61, "asymmetry": 0.26, "Vzz_axis": "at 87° to its shortest bond (to Sn)"}, "Se2": {"Vzz_1e21_V_per_m2": 2.16, "asymmetry": 0.41, "Vzz_axis": "at 60° to its shortest bond (to Sn)"}, "Se3": {"Vzz_1e21_V_per_m2": -1.97, "asymmetry": 0.45, "Vzz_axis": "at 72° to its shortest bond (to Sn)"}}}, "ground_state": {"method": "r²SCAN+rVV10", "program": "dft", "energy_above_hull_meV_per_atom": 44, "magnetic_order": "none"}, "notes_on_the_results": {"notes": ["By Löwdin's projections in the DFT code, Se1's p orbital along the axis of Vzz holds 1.53 electrons, and the two across it 1.48 each on average; Se2's p orbital along the axis of Vzz holds 1.48 electrons, and the two across it 1.51 each on average; Se3's p orbital along the axis of Vzz holds 1.52 electrons, and the two across it 1.49 each on average. These counts move charge from anions to cations, so they compare only between sites with like neighbours, and to about 0.03 electron. In our tests an imbalance of under 0.2 electron followed the gradient poorly.", "At Sn1, Sn2 and Te, a coarser mesh of k-points may change the gradient by up to a quarter, or by 0.04 × 10²¹ V/m² where it is small.", "Where the asymmetry is near 1, Vzz's sign and axis say little.", "The remaining notes are on the crystal's structure and ground state.", "The ground state's bands, in r²SCAN+rVV10, touch or overlap only slightly, and that functional can close a real gap."]}, "run_times": {"this_property": ["r²SCAN+rVV10 single point with electric field gradients (12 atoms, 576 k-points): 30 s on 16 vCPUs (Intel Xeon).", "r²SCAN+rVV10 single point with electric field gradients on a coarser k-mesh as a check (12 atoms, 288 k-points): 2.4 min on 4 vCPUs (Intel Xeon).", "r²SCAN+rVV10 single point (12 atoms, 5×5×5 k-mesh): 12 s on 16 vCPUs (AMD EPYC).", "Together these used 21 vCPU-minutes."]}}